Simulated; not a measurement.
{"property": "hyperfine couplings of a paramagnetic defect, as ESR and ENDOR would see them", "host": "crystalline InGaZnO₄, with Ga and Zn ordered in rows", "formula": "InGaZnO4", "defect": "Si on a site of Ga next to an interstitial O", "symbol": "Si_Ga–O_i", "charge": 0, "spin_S": "1/2", "method": "Every coupling is calculated by DFT, and not measured, in the plane-wave PAW program VASP 6.6.1 (a patched build), with the tensors as in Szász, Hornos, Marsman and Gali (Phys. Rev. B 88, 075202). Each is under its method's name: the screened hybrid HSE06; DD-PBE0, an unscreened hybrid with a share of 1/ε∞ = 0.247 of exact exchange (with ε∞ from r²SCAN in our DFT code); the meta-GGA r²SCAN; or the GGA PBEsol. With less exact exchange a trapped carrier tends to spread further. The cell has 168 sites, on r²SCAN's lattice from our DFT code, with the Γ point alone, a cutoff of 405 eV and the PAW files Ga_d_GW, In_d, O, Si_GW and Zn_GW. The starting structure and the spin came from an earlier search over sites, shapes and spins, in r²SCAN and HSE06 in our DFT code. HSE06 relaxed it at that spin, aiming at forces under 0.05 eV/Å. Each method was then made self-consistent at that one structure and spin, from HSE06's orbitals. The contact term includes VASP's perturbative term for the core's polarisation at O, which VASP finds with a GGA's potential in every method. It leaves out the frozen core's polarisation at Ga, In, Si and Zn. The calculation is scalar-relativistic, with no spin–orbit coupling, and so has no g shift and no orbital term. It has no vibrations either. Nuclear spins, moments and abundances are from EasySpin's table, after Stone (IAEA INDC(NDS)-0658 and 0650). For Zn the quadrupole moment is from Stone's later table (INDC(NDS)-0833).", "lab_check": "For nuclei other than transition-metal guests' own, the method passed its check against 73 measured couplings of 45 centres: HSE06's median error in a coupling's size was 7%, with 65 within 30%. DD-PBE0's was 7%, r²SCAN's 10% and PBEsol's 19%. HSE06's median error in 16 measured quadrupole couplings' sizes was 8%, and 58 of 71 centres had the point group of their source's model. Signs weren't checked, and many of the measured values were read from abstracts or from others' tables. Another 8 measured centres have no finished calculation.", "known_error": "In tests in HSE06 on a few centres, the largest coupling of the atom with the most spin changed by up to 7% in a cell twice as large (5 centres, in SiC, AlN, Si₃N₄ and HfO₂), by up to 3% with a higher cutoff and finer grids (9 centres), and by under 1% when relaxed further (10). In the first two of those tests, weaker couplings changed by up to 11% and 6%. All of those were at the Γ point. For five more centres in smaller cells of InGaZnO₄, In₂O₃ and ZnO, three of them at a mean-value point, the higher cutoff and finer grids changed none by over 4%. In narrower gaps the spin reaches further, and the errors are larger: for Se⁺ in Si, in PBEsol, 512 sites on a mesh changed the nearest Si's coupling by about 20%, and a weaker one by over a factor of two. Each PAW file was tested on a few small radicals or free ions, against all-electron X2C in PySCF in the same functional, with the coupling's operator by our own code. Each isotope below has VASP's error in a for the worst test with s-like spin, and for the worst with pure p or d spin, whose a comes from polarisation alone, where there was such a test. Those errors are percentages of the all-electron HSE06 value, and a positive one lies on the side away from zero. With p or d spin, much of r²SCAN's and PBEsol's difference from HSE06 in a is this error in the core's treatment, so b and the atoms' spins compare the functionals more fairly. The field gradients weren't tested in that way. Quadrupole couplings of B, Zn, Ga, Ge and In may be somewhat off. Searching 61 defects again, with three times the random moves, found a lower state at 7 of their 183 stable charges (4%).", "definitions": "Couplings are for H = S·A·I, with the state's whole spin S, and include the sign of the isotope's magnetic moment. The isotropic part a is the contact term. The axial part b is half of the dipolar principal value of largest size, so an axial tensor has a + 2b along its axis and a − b across it. At g = 2, 28.0 MHz splits a line by 1 mT. Vzz is the electric field gradient's principal value of largest size, and η is |Vxx − Vyy|/|Vzz|. In the methods other than HSE06, b and Vzz are from the principal values whose axes lie nearest to HSE06's. An atom's spin is the net spin, in electrons, of all the space that is nearer to it than to any other atom, so a vacancy's is shared among its neighbours. The parts by angular momentum are those within its PAW sphere, which misses much of a diffuse orbital and can take in some of a neighbour's. Places are in Å from the defect's middle. They and the axes are in the Cartesian frame of the primitive cell below. A small v is a vacancy.", "notes": ["In the search this charge was never the lowest, at any Fermi level in the gap, so it would be seen only out of equilibrium, as after light or irradiation."], "structure_in_HSE06": {"in_words": "One O lies between the sites, with 1 Si at 1.70 Å, 2 Zn at 1.93 to 2.36 Å and 2 O at 2.02 to 2.32 Å. One Si lies on a 5-fold site of Ga, with 5 O at 1.70 to 1.74 Å. Those two atoms are 1.70 Å apart. Of the host's other atoms, these have drawn apart: Zn–O from 2.00 to 3.14 Å.", "atoms_as_element_x_y_z_spin": ["O -0.80 -0.17 -0.23 0.52", "Si 0.80 0.17 0.23 -0.01", "O 2.31 0.88 -0.11 0.01", "O 0.03 1.66 -0.03 0.42", "O 0.79 0.17 1.96 0.00", "O 1.07 -1.53 -0.06 0.02", "Zn -2.67 0.08 0.13 0.00", "Zn -0.84 -2.51 0.06 0.01", "O -2.69 -1.85 -0.32 0.02", "O 0.86 0.23 -2.32 0.00", "Zn -0.86 1.12 -2.48 0.00", "O -2.63 0.18 -2.25 0.00", "O -2.52 0.25 2.09 0.00"]}, "spin_on_all_atoms_by_element": {"HSE06": {"Ga": 0.0, "In": 0.0, "O": 1.01, "Si": -0.01, "Zn": 0.01}, "DD-PBE0": {"Ga": 0.0, "In": 0.0, "O": 1.01, "Si": -0.01, "Zn": 0.01}, "r²SCAN": {"Ga": 0.0, "In": 0.0, "O": 1.0, "Si": -0.01, "Zn": 0.01}, "PBEsol": {"Ga": 0.0, "In": 0.0, "O": 0.98, "Si": -0.01, "Zn": 0.03}}, "isotopes": {"¹⁷O": {"I": "5/2", "γ/2π_MHz/T": -5.774, "Q_barn": -0.0256, "natural_abundance_percent": 0.038, "tests_on_radicals": {"with s-like spin": {"all_electron_a_in_HSE06_MHz": -275, "VASP's_error_percent": {"HSE06": 3, "r²SCAN": 15, "PBEsol": 6}}, "with pure p spin": {"all_electron_a_in_HSE06_MHz": -58.8, "VASP's_error_percent": {"HSE06": 5, "r²SCAN": 69, "PBEsol": 19}}, "VASP's_error_in_b_in_HSE06_percent": 2}}, "²⁹Si": {"I": "1/2", "γ/2π_MHz/T": -8.465, "natural_abundance_percent": 4.6832, "tests_on_radicals": {"with s-like spin": {"all_electron_a_in_HSE06_MHz": -416, "VASP's_error_percent": {"HSE06": 1, "r²SCAN": -5, "PBEsol": 2}}, "with pure p spin": {"all_electron_a_in_HSE06_MHz": -145, "VASP's_error_percent": {"HSE06": 3, "r²SCAN": -15, "PBEsol": 8}}, "VASP's_error_in_b_in_HSE06_percent": -1}}, "⁶⁹Ga": {"I": "3/2", "γ/2π_MHz/T": 10.248, "Q_barn": 0.171, "natural_abundance_percent": 60.108, "tests_on_radicals": {"with s-like spin": {"all_electron_a_in_HSE06_MHz": 1783, "VASP's_error_percent": {"HSE06": -1, "r²SCAN": -3, "PBEsol": 0}}, "with pure p spin": {"all_electron_a_in_HSE06_MHz": -310, "VASP's_error_percent": {"HSE06": 22, "r²SCAN": 31, "PBEsol": 5}}, "VASP's_error_in_b_in_HSE06_percent": -2}}, "⁶⁷Zn": {"I": "5/2", "γ/2π_MHz/T": 2.669, "Q_barn": 0.122, "natural_abundance_percent": 4.1, "tests_on_radicals": {"with s-like spin": {"all_electron_a_in_HSE06_MHz": 577, "VASP's_error_percent": {"HSE06": -2, "r²SCAN": -1, "PBEsol": 0}}, "VASP's_error_in_b_in_HSE06_percent": 3}}, "¹¹⁵In": {"I": "9/2", "γ/2π_MHz/T": 9.386, "Q_barn": 0.77, "natural_abundance_percent": 95.71, "tests_on_radicals": {"with s-like spin": {"all_electron_a_in_HSE06_MHz": 3007, "VASP's_error_percent": {"HSE06": -3, "r²SCAN": 0, "PBEsol": 1}}, "with pure p spin": {"all_electron_a_in_HSE06_MHz": -489, "VASP's_error_percent": {"HSE06": -3, "r²SCAN": 2, "PBEsol": -2}}, "VASP's_error_in_b_in_HSE06_percent": 0}}}, "about_the_shells": "No symmetry was imposed on the runs. The approximate point group has those of the crystal's operations that keep the nearby atoms within 0.07 Å (0.2 Å in a flexible network, if its bonds match), and the main spins and their couplings within 15%, in HSE06 or on a mesh if one was run. Spins and tensors are averaged over it, since the supercell and its k-point often have less symmetry than the defect. Where they split like nuclei by more than that, the group found is too low. A shell is the nuclei of one element that lie about as far from the defect's middle and whose principal values match within about 5% of the largest, by symmetry or by chance. Its values are their mean, and its place, neighbours and axis are those of one of them. Only the defect's own atoms, those with the most spin and the most strongly coupled are given, and none that lies nearly as close to the defect's image in the next cell. The values are for one frozen structure, whose spin can be gathered on fewer atoms than ESR finds. A real centre that hops or tunnels between like distortions shows their average, and one on another of the host's sites may differ.", "approximate_point_group": "C1", "shells": [{"nucleus": "¹⁷O", "count": 1, "role": "the defect's own and the one with the most spin in HSE06", "place_Å": "-0.80 -0.17 -0.23", "neighbours": "1 Si at 1.70 Å and 1 Zn at 1.93 Å", "spin_on_each_atom": {"HSE06": 0.519, "DD-PBE0": 0.519, "r²SCAN": 0.496, "PBEsol": 0.459}, "spin_in_its_sphere_in_HSE06": {"s": 0.01, "p": 0.451}, "isotropic_a_MHz": {"HSE06": -51.2, "DD-PBE0": -50.2, "r²SCAN": -79.2, "PBEsol": -35.2}, "core's_part_of_a_in_HSE06_MHz": 74.7, "axial_b_MHz": {"HSE06": -87.2, "DD-PBE0": -87.4, "r²SCAN": -83.7, "PBEsol": -75.3}, "principal_values_in_HSE06_MHz": [-226, 36.2, 35.8], "axis_of_b_in_HSE06": "0.11 0.99 0.03", "quadrupole_coupling_eQVzz/h_MHz": {"HSE06": -7.88, "DD-PBE0": -7.9, "r²SCAN": -7.32, "PBEsol": -6.48}, "η_in_HSE06": 0.81}, {"nucleus": "²⁹Si", "count": 1, "role": "the defect's own", "place_Å": "0.80 0.17 0.23", "from_the_nearest_atom_with_the_most_spin_Å": 1.7, "neighbours": "5 O at 1.70 to 1.74 Å", "spin_on_each_atom": {"HSE06": -0.013, "DD-PBE0": -0.013, "r²SCAN": -0.012, "PBEsol": -0.009}, "spin_in_its_sphere_in_HSE06": {"s": -0.004, "p": -0.007, "d": -0.003}, "isotropic_a_MHz": {"HSE06": 32.7, "DD-PBE0": 32.8, "r²SCAN": 28.8, "PBEsol": 25.6}, "axial_b_MHz": {"HSE06": 0.66, "DD-PBE0": 0.66, "r²SCAN": 0.63, "PBEsol": 0.85}, "principal_values_in_HSE06_MHz": [34.1, 32.6, 31.5]}, {"nucleus": "¹⁷O", "count": 1, "place_Å": "0.03 1.66 -0.03", "from_the_nearest_atom_with_the_most_spin_Å": 2.02, "neighbours": "1 Si at 1.70 Å and 1 Ga at 1.83 Å", "spin_on_each_atom": {"HSE06": 0.421, "DD-PBE0": 0.421, "r²SCAN": 0.413, "PBEsol": 0.403}, "spin_in_its_sphere_in_HSE06": {"s": 0.012, "p": 0.367}, "isotropic_a_MHz": {"HSE06": -71.2, "DD-PBE0": -70.5, "r²SCAN": -87.8, "PBEsol": -48.6}, "core's_part_of_a_in_HSE06_MHz": 60.7, "axial_b_MHz": {"HSE06": -71.6, "DD-PBE0": -71.6, "r²SCAN": -70.0, "PBEsol": -65.9}, "principal_values_in_HSE06_MHz": [-214, 0.83, 0.03], "axis_of_b_in_HSE06": "0.69 0.71 0.14", "quadrupole_coupling_eQVzz/h_MHz": {"HSE06": 7.3, "DD-PBE0": 7.3, "r²SCAN": 7.06, "PBEsol": 6.86}, "η_in_HSE06": 0.6}, {"nucleus": "⁶⁹Ga", "count": 1, "place_Å": "-0.80 3.28 0.08", "from_the_nearest_atom_with_the_most_spin_Å": 3.46, "neighbours": "5 O at 1.83 to 2.16 Å", "spin_on_each_atom": {"HSE06": -0.001, "DD-PBE0": -0.001, "r²SCAN": -0.001, "PBEsol": 0.001}, "spin_in_its_sphere_in_HSE06": {"s": -0.003, "p": -0.003, "d": 0.005}, "isotropic_a_MHz": {"HSE06": -45.2, "DD-PBE0": -44.8, "r²SCAN": -48.4, "PBEsol": -39.0}, "axial_b_MHz": {"HSE06": 2.88, "DD-PBE0": 2.89, "r²SCAN": 2.82, "PBEsol": 3.03}, "principal_values_in_HSE06_MHz": [-48.5, -47.6, -39.4], "axis_of_b_in_HSE06": "0.83 -0.55 0.08", "quadrupole_coupling_eQVzz/h_MHz": {"HSE06": -28.1, "DD-PBE0": -28.1, "r²SCAN": -27.2, "PBEsol": -26.8}, "η_in_HSE06": 0.87}, {"nucleus": "¹⁷O", "count": 1, "place_Å": "-2.69 -1.85 -0.32", "from_the_nearest_atom_with_the_most_spin_Å": 2.53, "neighbours": "2 Ga at 1.82 to 2.11 Å and 2 Zn at 1.98 to 2.00 Å", "spin_on_each_atom": {"HSE06": 0.018, "DD-PBE0": 0.018, "r²SCAN": 0.021, "PBEsol": 0.025}, "spin_in_its_sphere_in_HSE06": {"s": 0.002, "p": 0.016}, "isotropic_a_MHz": {"HSE06": -12.5, "DD-PBE0": -12.6, "r²SCAN": -13.8, "PBEsol": -13.7}, "core's_part_of_a_in_HSE06_MHz": 2.42, "axial_b_MHz": {"HSE06": -3.33, "DD-PBE0": -3.31, "r²SCAN": -3.81, "PBEsol": -4.11}, "principal_values_in_HSE06_MHz": [-19.2, -9.32, -9.12], "axis_of_b_in_HSE06": "0.90 0.36 0.24", "quadrupole_coupling_eQVzz/h_MHz": {"HSE06": -2.19, "DD-PBE0": -2.18, "r²SCAN": -2.05, "PBEsol": -2.1}, "η_in_HSE06": 0.63}, {"nucleus": "¹⁷O", "count": 1, "place_Å": "0.80 4.16 -0.29", "from_the_nearest_atom_with_the_most_spin_Å": 4.61, "neighbours": "2 Ga at 1.86 to 2.10 Å and 2 Zn at 1.93 to 2.01 Å", "spin_on_each_atom": {"HSE06": 0.022, "DD-PBE0": 0.022, "r²SCAN": 0.027, "PBEsol": 0.031}, "spin_in_its_sphere_in_HSE06": {"s": 0.001, "p": 0.02}, "isotropic_a_MHz": {"HSE06": -8.14, "DD-PBE0": -8.16, "r²SCAN": -9.46, "PBEsol": -8.18}, "core's_part_of_a_in_HSE06_MHz": 3.26, "axial_b_MHz": {"HSE06": -4.07, "DD-PBE0": -4.03, "r²SCAN": -4.88, "PBEsol": -5.32}, "principal_values_in_HSE06_MHz": [-16.3, -4.08, -4.06], "axis_of_b_in_HSE06": "0.18 0.94 -0.29", "quadrupole_coupling_eQVzz/h_MHz": {"HSE06": -2.08, "DD-PBE0": -2.09, "r²SCAN": -2.0, "PBEsol": -1.85}, "η_in_HSE06": 0.52}, {"nucleus": "⁶⁷Zn", "count": 1, "place_Å": "-0.84 -2.51 0.06", "from_the_nearest_atom_with_the_most_spin_Å": 2.36, "neighbours": "5 O at 2.00 to 2.28 Å", "spin_on_each_atom": {"HSE06": 0.011, "DD-PBE0": 0.011, "r²SCAN": 0.015, "PBEsol": 0.02}, "spin_in_its_sphere_in_HSE06": {"s": -0.002, "d": 0.011}, "isotropic_a_MHz": {"HSE06": -9.52, "DD-PBE0": -9.5, "r²SCAN": -9.53, "PBEsol": -4.9}, "axial_b_MHz": {"HSE06": 1.56, "DD-PBE0": 1.57, "r²SCAN": 1.98, "PBEsol": 2.24}, "principal_values_in_HSE06_MHz": [-12.0, -10.2, -6.39], "axis_of_b_in_HSE06": "0.00 0.99 -0.12", "quadrupole_coupling_eQVzz/h_MHz": {"HSE06": -7.93, "DD-PBE0": -7.95, "r²SCAN": -8.37, "PBEsol": -8.7}, "η_in_HSE06": 0.29}, {"nucleus": "¹¹⁵In", "count": 1, "place_Å": "-0.88 1.19 3.09", "from_the_nearest_atom_with_the_most_spin_Å": 3.59, "neighbours": "6 O at 2.14 to 2.26 Å", "spin_on_each_atom": {"HSE06": 0.0, "DD-PBE0": 0.0, "r²SCAN": 0.0, "PBEsol": 0.0}, "isotropic_a_MHz": {"HSE06": 2.26, "DD-PBE0": 2.18, "r²SCAN": 2.37, "PBEsol": 1.98}, "axial_b_MHz": {"HSE06": 0.37, "DD-PBE0": 0.37, "r²SCAN": 0.38, "PBEsol": 0.34}, "principal_values_in_HSE06_MHz": [3.0, 1.95, 1.82], "axis_of_b_in_HSE06": "-0.16 0.14 0.98", "quadrupole_coupling_eQVzz/h_MHz": {"HSE06": -174, "DD-PBE0": -174, "r²SCAN": -166, "PBEsol": -166}, "η_in_HSE06": 0.93}], "agreement_between_methods": {"about": "Each is against HSE06. The overlap is 1 − Σ|s − s′|/Σ(|s| + |s′|) over all atoms, and is 1 where their spins are the same. The counts and the mean are over the shells above that have a principal value of 5 MHz or more in HSE06, and the mean is of the changes' sizes, in the principal value whose axis lies nearest to that of HSE06's largest. DD-PBE0 has nearly HSE06's share of exact exchange in this host, so their agreement is little test.", "DD-PBE0": {"overlap_of_the_atoms'_spins": 1.0, "shells_with_the_same_sign_of_a": "7 of 7", "same_strongest_shell": true, "mean_change_in_the_largest_principal_value_percent": 0}, "r²SCAN": {"overlap_of_the_atoms'_spins": 0.97, "shells_with_the_same_sign_of_a": "7 of 7", "same_strongest_shell": true, "mean_change_in_the_largest_principal_value_percent": 10}, "PBEsol": {"overlap_of_the_atoms'_spins": 0.93, "shells_with_the_same_sign_of_a": "7 of 7", "same_strongest_shell": true, "mean_change_in_the_largest_principal_value_percent": 18}}, "host_crystal": {"space_group": "P2/m", "primitive_cell_Å": ["6.6346 0.0248 0.0275", "-1.6479 2.8543 0.0000", "1.6985 0.9806 8.6074"], "supercell_matrix": [[-2, -3, 1], [0, 3, -1], [-1, -3, -1]], "nearest_image_Å": 13.2}, "run_times": ["a rough start in PBEsol or PBEsol+U, an HSE06 relaxation, and the couplings in HSE06 and then in the three other methods, in VASP (169 atoms): 6,993 s on 32 vCPUs (Intel Xeon)."]}